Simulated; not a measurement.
{"formula": "CoMoPoO6", "space_group": "P2_12_12", "property": "electric field gradients and quadrupole couplings", "method": {"name": "r²SCAN+U+rVV10 (U = 2.3 eV on Co and 2.7 eV on Mo)", "program": "dft", "known_error": "In our tests on 74 crystals, none a known magnet or with a U, 83 quadrupole couplings lay typically 10% from the measured ones, but small ones can be far off, and in four salts with nearly degenerate d orbitals Fe's Mössbauer splittings were mostly 1.6 to 3 times too large."}, "notes": ["The gradients are for atoms at rest. Vzz is the tensor's principal value of largest size. A coupling is the size of eQVzz/h, for the isotope's tabulated quadrupole moment Q (Stone, IAEA, INDC(NDS)-0833, 2021). A site's number counts its element's sites in the structure's order.", "Spin–orbit coupling is left out, which can move the gradients at and beside Po. In our tests it moved some heavy elements' by next to nothing, and Bi's in Bi₂Se₃ by over half.", "We haven't compared a gradient at Po with measurement, so the known error doesn't cover it.", "The gradients are those of the magnetic state, whose order, uneven filling of the orbitals or slight distortion can give a site a gradient or an asymmetry that the structure's symmetry forbids. Where it makes a site's atoms differ, the largest is given. An NQR line leaves out the hyperfine field of that order, which would split it.", "The remaining notes are on the crystal's structure and ground state.", "Nearly all the compounds of Po from which the hull is built are copies of like elements' compounds, so a missing competing phase is likelier than usual.", "In our tests on oxides, the gap in r²SCAN with a U missed measured ones by 0.5 eV on average, and was about as often too wide as too narrow.", "r²SCAN+U+rVV10 can choose the wrong magnetic order, or give one to a crystal that really has none."], "caution": "Some of these results are doubtful; see the notes after them.", "structure": {"cell": {"a": 5.109, "b": 5.3, "c": 8.596}, "sites": [["Co", "2a", 0, 0, 0.0213], ["Mo", "2b", 0, 0.5, 0.6935], ["Po", "2b", 0, 0.5, 0.2665], ["O", "4c", 0.1539, 0.7076, 0.5677], ["O", "4c", 0.2303, 0.3099, 0.1136], ["O", "4c", 0.246, 0.8213, 0.2042]], "relaxed_in": "r²SCAN+U+rVV10 (U = 2.3 eV on Co and 2.7 eV on Mo)", "starting_structure": "a guess, made by putting other elements into another crystal's structure, with its cell estimated from like compounds, by learned potentials and a fit to DFT's volumes"}, "values": {"sites": {"Co": {"Vzz_1e21_V_per_m2": -6.25, "asymmetry": 0.47, "Vzz_axis": "at 34° to its shortest bond (to O)", "isotope": "59Co", "quadrupole_coupling_size_MHz": 63.5, "highest_NQR_line_MHz": 13.3}, "Mo": {"Vzz_1e21_V_per_m2": -11.3, "asymmetry": 0.19, "isotope": "95Mo", "quadrupole_coupling_size_MHz": 6.0, "highest_NQR_line_MHz": 1.79}, "Po": {"Vzz_1e21_V_per_m2": 75.4, "asymmetry": 0.97}, "O1": {"Vzz_1e21_V_per_m2": 0.47, "asymmetry": 0.57, "isotope": "17O", "quadrupole_coupling_size_MHz": 0.292, "highest_NQR_line_MHz": 0.083}, "O2": {"Vzz_1e21_V_per_m2": 8.84, "asymmetry": 0.48, "isotope": "17O", "quadrupole_coupling_size_MHz": 5.47, "highest_NQR_line_MHz": 1.58}, "O3": {"Vzz_1e21_V_per_m2": 5.28, "asymmetry": 0.82, "isotope": "17O", "quadrupole_coupling_size_MHz": 3.27, "highest_NQR_line_MHz": 0.89}}}, "ground_state": {"method": "r²SCAN+U+rVV10", "program": "dft", "energy_above_hull_meV_per_atom": 32, "magnetic_order": "antiferromagnetic"}, "notes_on_the_results": {"notes": ["By Löwdin's projections, Co's d orbitals hold 7.20 electrons, and dxy + dx²−y² − (dxz + dyz)/2 − dz² is −0.14, with z along the axis of Vzz. These counts move charge from anions to cations, so they compare only between sites with like neighbours, and to about 0.03 electron. A positive imbalance makes Vzz more positive, but uneven p orbitals, which aren't counted, often outweigh it.", "Where the asymmetry is near 1, Vzz's sign and axis say little.", "The remaining notes are on the crystal's structure and ground state.", "The electrons with a U may settle in several states, and this is the lowest that a search found in this cell."]}, "run_times": {"this_property": ["r²SCAN+U+rVV10 single point with electric field gradients (18 atoms, 150 k-points, spin-polarised): 61 s on 16 vCPUs (Intel Xeon).", "r²SCAN+U+rVV10 single point (18 atoms, 150 k-points, spin-polarised): 89 s on 16 vCPUs (Intel Xeon).", "Together these used 40 vCPU-minutes."]}}